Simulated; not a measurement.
{"material": "amorphous SiO₂/largely crystalline HfO₂ with an oxide layer of Y", "family": "dipole layers between amorphous silica and largely crystalline hafnia", "design": {"dopant": "Y", "codopant": null, "share": 50}, "added_cations_1e14_per_cm2": {"Y": 7.26}, "method": "Learned potentials made this structure. NEP89 quenched the two films, and PET-MAD relaxed them, and then, with every mass set to 25 u, melted the middle of the stack at 5000 K, held it at 3200 K for 4.5 ps, cooled it to 1400 K in 9 ps and then to 100 K, and relaxed it. r²SCAN at 500 eV (PAW, Γ point, dipole correction) then relaxed it for up to 12 steps, towards 0.12 eV/Å. Atoms tagged 0 stayed where the potentials put them, and those tagged 2 moved as one body. The undoped stacks' and crystalline oxides' values were calculated beforehand in the DFT code, with the same PAW files. A threshold shift is the vacuum step of a blank, which is the same stack with a layer of HfO₂, less this stack's.", "check_against_measurements": "This method missed its check: for six elements, differences between mean shifts were 0.32 V off, where 0.25 was allowed and predicting no change gives 0.44. That supports a large change's direction, and not its size. The other quantities are unchecked. Measured with Y alone, in other stacks: −0.14 V for 0.1 nm of its oxide, and −0.22 V for 0.7 nm (Zheng et al., IEEE Transactions on Electron Devices, 2022).", "limits": "There is no silicon channel, gate metal or fixed charge, and the layer was put at the interface by hand. The potentials have no explicit long-range electrostatics. PET-MAD's energies favour large dipoles more than r²SCAN's do, so it probably exaggerates differences between layers. The slab's free faces can set its gap. The melt's height is fixed by an assumed volume for each oxide, which the added thickness mostly repeats.", "note": "This is one small glass. Its step scatters from glass to glass by 0.6 to 1.2 V, depending on the layer, so only the mean of many is a prediction. A state's shares are as the DFT code divides it among the atoms, and another division would give other shares.", "zero_of_the_shifts": "The blank only adds HfO₂ to HfO₂, which should shift nothing, yet its vacuum step lies 0.26 ± 0.05 V from that of the stack with no layer, for an unknown cause. So the zero of these shifts is unsure by about that much, and those from the blank were mostly more negative than the measured ones.", "threshold_shift_of_all_cells_V": {"mean": -0.468, "standard_error": 0.07, "cells": 128, "mean_from_the_stack_with_no_layer": -0.203}, "r2SCAN": {"vacuum_step_hafnia_less_silica_eV": 1.353, "slab_gap_eV": 2.511, "highest_filled_state_shares": {"O": 0.95, "Si": 0.0, "Hf": 0.02, "Y": 0.03}, "lowest_empty_state_shares": {"O": 0.63, "Si": 0.37, "Hf": 0.0, "Y": 0.0}, "threshold_shift_V": -2.961, "largest_force_left_eV_per_angstrom": 0.112, "dopants": {"Y": {"effective_coordination_number": 5.33, "oxygen_bond_angstrom": 2.259, "share_of_its_oxygens_on_Si": 0.29, "share_of_its_oxygens_on_Hf": 0.71}}, "Si_O_Si_bridges": 41, "oxygens_on_one_Si": 13, "O_O_bonds": 0}, "structure_from_the_learned_potentials": {"cell_angstrom": [10.5, 10.5, 29.0], "elements": "O O O Si O Si O Si O O O Si Si O Si O Si O O Si O O O Si Si O O O Si Si O Si O Si O Si O Si O Si O O Si O Si O O O O Si O O O O O O O O O O Si O Si O Si O O O O O Si O Hf Hf O Hf O O O O O O Hf O Hf Hf O Hf O Hf O O O O O Hf Hf Hf O O Hf O Hf O O O O Hf Hf O O O Hf O O O Hf O O Hf O O O Hf O O O O O O Hf O Hf O O O Hf O O Hf O O Hf O O Y O Y Y O Y Y O O Y O O O Y O O Y O O", "tags": "11101001101000111110100100000011100101010110010010110101001111001000111022211212212212111122111211121212112121212212112221222121211121221212122111111111111111111111", "positions_angstrom": [[2.765, 5.937, 10.06], [4.561, 0.415, 9.872], [2.322, 1.231, 11.581], [3.048, 6.274, 8.511], [6.317, 7.923, 12.375], [3.704, 4.766, 6.046], [3.866, 1.414, 7.556], [8.126, 1.089, 11.454], [10.292, 9.639, 9.89], [5.513, 8.206, 5.431], [0.416, 3.492, 14.134], [8.765, 9.824, 6.364], [5.03, 0.634, 8.373], [2.208, 0.648, 5.607], [3.297, 0.111, 10.97], [6.939, 10.485, 11.615], [5.58, 8.025, 8.61], [8.626, 8.485, 11.355], [8.426, 1.431, 9.89], [8.962, 6.721, 6.555], [7.768, 4.463, 15.849], [8.94, 5.704, 7.835], [10.147, 10.12, 5.52], [7.32, 5.858, 16.587], [7.987, 1.631, 8.351], [7.657, 6.452, 5.585], [0.04, 3.918, 8.992], [5.44, 9.821, 7.482], [5.764, 9.775, 5.875], [8.961, 4.293, 8.631], [3.978, 9.784, 12.172], [7.056, 8.853, 11.352], [0.892, 1.426, 9.143], [3.611, 1.467, 5.956], [2.461, 5.691, 5.443], [0.221, 4.947, 13.428], [8.666, 0.412, 7.554], [8.933, 3.719, 11.519], [1.766, 6.825, 7.69], [1.061, 10.304, 9.163], [6.324, 6.992, 7.629], [8.29, 4.317, 10.121], [2.526, 4.788, 11.206], [6.371, 1.542, 8.423], [6.106, 6.777, 6.023], [9.467, 0.381, 12.088], [8.414, 3.063, 7.701], [5.112, 5.533, 5.62], [2.387, 9.753, 9.887], [1.471, 6.856, 6.081], [6.417, 8.593, 9.806], [10.338, 1.165, 15.358], [4.819, 0.511, 5.28], [1.322, 5.2, 12.213], [8.879, 8.308, 6.96], [3.831, 4.317, 12.015], [3.632, 4.993, 7.666], [3.628, 3.132, 5.634], [3.223, 4.164, 14.73], [10.337, 2.84, 11.276], [9.976, 9.385, 11.465], [5.423, 2.94, 16.548], [1.202, 9.896, 6.026], [1.726, 8.403, 5.546], [4.278, 4.043, 13.549], [1.096, 9.805, 7.63], [4.09, 7.516, 8.71], [7.354, 10.024, 5.547], [9.26, 4.848, 12.59], [2.192, 3.507, 10.264], [0.8, 2.831, 9.919], [10.402, 6.494, 5.813], [4.132, 9.305, 23.286], [9.389, 9.3, 23.299], [5.279, 0.552, 23.721], [0.3, 8.945, 18.957], [10.342, 2.344, 18.673], [0.353, 2.3, 21.902], [7.029, 1.185, 14.808], [5.605, 5.804, 21.902], [5.275, 4.055, 23.716], [3.557, 5.12, 18.638], [4.128, 5.801, 23.286], [8.135, 2.3, 21.716], [5.516, 1.303, 18.037], [1.47, 0.552, 22.184], [8.851, 8.598, 15.031], [8.268, 5.995, 19.43], [3.679, 6.713, 13.256], [5.148, 5.777, 19.558], [0.356, 9.302, 21.903], [8.13, 5.804, 21.715], [1.626, 0.334, 20.056], [7.13, 9.405, 17.594], [4.687, 8.685, 14.776], [1.465, 7.551, 22.18], [10.261, 7.554, 15.911], [1.927, 2.165, 19.263], [6.68, 7.43, 20.101], [2.839, 0.557, 23.659], [6.535, 3.074, 14.982], [0.032, 7.546, 23.714], [1.332, 5.668, 18.892], [5.275, 7.552, 23.717], [9.923, 5.082, 19.275], [2.532, 0.38, 14.312], [8.093, 0.552, 23.677], [3.326, 9.104, 19.663], [4.13, 2.301, 23.288], [4.361, 7.553, 18.933], [2.878, 5.798, 21.697], [8.672, 6.523, 17.156], [1.466, 4.05, 22.181], [2.884, 9.313, 21.699], [5.688, 4.862, 13.915], [5.61, 9.305, 21.907], [8.635, 1.811, 19.533], [3.928, 2.278, 18.737], [2.835, 4.053, 23.655], [9.387, 2.298, 23.298], [0.35, 5.799, 21.898], [1.328, 4.682, 17.176], [8.09, 7.553, 23.672], [6.72, 4.053, 22.198], [0.032, 4.049, 23.716], [10.222, 9.538, 17.146], [2.882, 2.3, 21.698], [1.89, 2.084, 17.152], [2.836, 7.554, 23.649], [9.298, 10.44, 19.494], [7.566, 9.274, 19.536], [0.698, 9.005, 12.364], [9.384, 5.798, 23.297], [6.887, 0.654, 20.08], [8.089, 4.051, 23.672], [8.139, 9.31, 21.716], [5.438, 7.0, 13.884], [0.036, 0.549, 23.719], [1.648, 7.653, 20.063], [6.724, 0.553, 22.201], [1.629, 3.944, 20.089], [5.609, 2.302, 21.908], [6.72, 7.553, 22.199], [2.279, 9.404, 18.06], [0.094, 6.111, 14.503], [2.502, 8.482, 13.482], [4.78, 0.289, 16.458], [0.897, 1.453, 13.28], [4.764, 0.361, 14.159], [7.92, 2.562, 12.136], [8.504, 10.414, 15.989], [3.374, 3.771, 16.857], [9.128, 7.874, 19.557], [1.465, 8.455, 15.337], [5.153, 8.663, 16.997], [7.605, 1.83, 17.856], [0.61, 7.232, 17.81], [6.266, 6.823, 15.805], [1.606, 10.476, 16.256], [4.962, 2.533, 13.658], [6.76, 4.43, 20.107], [10.469, 3.133, 16.509], [4.885, 10.078, 18.971], [6.533, 5.687, 18.042]]}, "structure_after_r2SCAN": {"cell_angstrom": [10.5, 10.5, 29.0], "elements": "O O O Si O Si O Si O O O Si Si O Si O Si O O Si O O O Si Si O O O Si Si O Si O Si O Si O Si O Si O O Si O Si O O O O Si O O O O O O O O O O Si O Si O Si O O O O O Si O Hf Hf O Hf O O O O O O Hf O Hf Hf O Hf O Hf O O O O O Hf Hf Hf O O Hf O Hf O O O O Hf Hf O O O Hf O O O Hf O O Hf O O O Hf O O O O O O Hf O Hf O O O Hf O O Hf O O Hf O O Y O Y Y O Y Y O O Y O O O Y O O Y O O", "tags": "11101001101000111110100100000011100101010110010010110101001111001000111022211212212212111122111211121212112121212212112221222121211121221212122111111111111111111111", "positions_angstrom": [[2.786, 5.903, 10.045], [4.593, 0.378, 9.858], [2.385, 1.174, 11.49], [3.048, 6.274, 8.511], [6.357, 7.752, 12.208], [3.704, 4.766, 6.046], [3.866, 1.414, 7.556], [8.139, 1.02, 11.462], [10.301, 9.633, 9.855], [5.513, 8.206, 5.431], [0.429, 3.302, 14.03], [8.765, 9.824, 6.364], [5.03, 0.634, 8.373], [2.208, 0.648, 5.607], [3.329, 0.024, 10.915], [6.964, 10.395, 11.607], [5.577, 8.028, 8.604], [8.673, 8.411, 11.288], [8.403, 1.393, 9.892], [8.962, 6.721, 6.555], [7.92, 4.228, 15.54], [8.94, 5.704, 7.835], [10.147, 10.12, 5.52], [7.442, 5.591, 16.311], [7.987, 1.631, 8.351], [7.657, 6.452, 5.585], [0.04, 3.918, 8.992], [5.44, 9.821, 7.482], [5.764, 9.775, 5.875], [8.961, 4.293, 8.631], [4.017, 9.615, 12.032], [7.107, 8.774, 11.295], [0.891, 1.412, 9.071], [3.611, 1.467, 5.956], [2.461, 5.691, 5.443], [0.31, 4.764, 13.348], [8.666, 0.412, 7.554], [8.969, 3.65, 11.478], [1.766, 6.825, 7.69], [1.073, 10.3, 9.153], [6.324, 6.992, 7.629], [8.28, 4.276, 10.112], [2.624, 4.674, 11.124], [6.371, 1.542, 8.423], [6.106, 6.777, 6.023], [9.49, 0.309, 12.058], [8.414, 3.063, 7.701], [5.112, 5.533, 5.62], [2.415, 9.714, 9.805], [1.471, 6.856, 6.081], [6.473, 8.599, 9.74], [10.485, 0.949, 15.232], [4.819, 0.511, 5.28], [1.418, 4.992, 12.142], [8.879, 8.308, 6.96], [3.977, 4.104, 11.771], [3.632, 4.993, 7.666], [3.628, 3.132, 5.634], [3.31, 3.72, 14.421], [10.353, 2.757, 11.206], [10.005, 9.329, 11.425], [5.621, 2.622, 16.239], [1.202, 9.896, 6.026], [1.726, 8.403, 5.546], [4.419, 3.711, 13.284], [1.096, 9.805, 7.63], [4.09, 7.516, 8.71], [7.354, 10.024, 5.547], [9.343, 4.783, 12.519], [2.237, 3.453, 10.116], [0.817, 2.804, 9.869], [10.402, 6.494, 5.813], [4.329, 8.959, 22.992], [9.586, 8.954, 23.004], [5.476, 0.206, 23.426], [0.484, 8.625, 18.745], [10.573, 1.979, 18.494], [0.55, 1.954, 21.608], [7.224, 0.926, 14.508], [5.802, 5.458, 21.607], [5.472, 3.709, 23.422], [3.731, 4.835, 18.35], [4.325, 5.456, 22.992], [8.332, 1.954, 21.422], [5.744, 1.003, 17.811], [1.667, 0.206, 21.89], [8.958, 8.422, 14.804], [8.442, 5.641, 19.133], [3.736, 6.481, 12.976], [5.326, 5.456, 19.282], [0.553, 8.956, 21.609], [8.327, 5.458, 21.421], [1.842, -0.023, 19.763], [7.293, 9.124, 17.357], [4.72, 8.392, 14.568], [1.662, 7.205, 21.886], [10.349, 7.382, 15.732], [2.17, 1.846, 19.049], [6.87, 7.09, 19.8], [3.036, 0.211, 23.365], [6.727, 2.811, 14.68], [0.229, 7.2, 23.42], [1.524, 5.366, 18.602], [5.472, 7.206, 23.423], [10.071, 4.694, 18.854], [2.676, 0.197, 14.169], [8.29, 0.206, 23.383], [3.51, 8.774, 19.385], [4.326, 1.956, 22.994], [4.567, 7.237, 18.654], [3.075, 5.452, 21.403], [8.768, 6.288, 16.899], [1.663, 3.704, 21.887], [3.081, 8.967, 21.405], [5.754, 4.614, 13.699], [5.807, 8.959, 21.613], [8.839, 1.485, 19.294], [4.169, 2.004, 18.48], [3.032, 3.707, 23.361], [9.584, 1.952, 23.004], [0.547, 5.453, 21.604], [1.541, 4.404, 16.884], [8.287, 7.207, 23.378], [6.917, 3.707, 21.904], [0.229, 3.703, 23.422], [10.357, 9.263, 16.956], [3.079, 1.954, 21.404], [2.09, 1.815, 16.96], [3.033, 7.208, 23.355], [9.492, 10.116, 19.279], [7.783, 8.931, 19.274], [0.769, 8.96, 12.26], [9.581, 5.452, 23.003], [7.067, 0.337, 19.766], [8.286, 3.705, 23.378], [8.336, 8.964, 21.422], [5.48, 6.741, 13.662], [0.233, 0.203, 23.425], [1.853, 7.304, 19.783], [6.921, 0.207, 21.907], [1.814, 3.641, 19.795], [5.806, 1.956, 21.614], [6.916, 7.207, 21.904], [2.469, 9.046, 17.778], [0.258, 5.936, 14.394], [2.585, 8.268, 13.309], [5.02, 0.006, 16.223], [1.013, 1.298, 13.24], [4.906, 0.111, 14.007], [7.958, 2.506, 12.137], [8.642, 10.222, 15.806], [3.557, 3.448, 16.595], [9.326, 7.525, 19.304], [1.559, 8.262, 15.123], [5.308, 8.379, 16.768], [7.862, 1.538, 17.568], [0.76, 6.932, 17.563], [6.369, 6.557, 15.556], [1.743, 10.231, 16.094], [5.174, 2.245, 13.317], [6.963, 4.081, 19.809], [10.594, 2.898, 16.422], [5.029, 9.795, 18.7], [6.673, 5.322, 17.748]]}, "run_times": ["melt and quench of 2 cells with the learned potential PET-MAD, 64 runs (164 atoms): 2,638 to 8,267 s each on 4 vCPUs (AMD EPYC, Intel Xeon).", "r²SCAN relaxation, 128 runs (164 atoms): 107 to 719 s each on 16 vCPUs (AMD EPYC, Intel Xeon).", "HSE06 single point, 4 runs (164 atoms): 399 to 619 s each on 16 vCPUs (AMD EPYC, Intel Xeon)."]}